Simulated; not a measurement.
{"formula": "VZn", "space_group": "P4/mmm", "property": "relaxed structure and formation energy", "method": {"name": "r²SCAN", "program": "dft", "known_error": "On magnetic metals in our tests, it missed measured formation enthalpies by 0.08 eV per atom and volumes by 2% on average. Its competing phases and elements may have used any of our builds. Put on one zero, their energies agreed within 0.13 meV per atom in nine of ten, but about one magnetic run in fifty ended in another state."}, "notes": ["A learned potential took the relaxation's first steps, and DFT finished it. No distortion of lower symmetry was looked for, except any that an order of spins or orbitals brings, so the crystal may be unstable against one.", "In our tests the cohesive energies of 22 transition metals missed by 0.4 eV per atom on average, and a compound carries its elements' errors in proportion.", "The states at the Fermi level are averaged over about 0.1 eV.", "The formation energy is relative to bcc V and hcp Zn.", "r²SCAN can give a metal moments that are too large, or that the real one lacks, and can choose the wrong order.", "r²SCAN's large moments on V made several metals' volumes over 5% too large in our tests."], "values": {"formation_energy_eV_per_atom": -0.145, "energy_above_hull_meV_per_atom": 0, "cohesive_energy_eV_per_atom": 3.22, "band_gap_eV": 0.0, "states_at_fermi_level_per_eV_per_atom": 0.49, "unenhanced_sommerfeld_coefficient_mJ_per_K2_per_mol_of_atoms": 1.16, "density_g_per_cm3": 6.99, "volume_Å3_per_atom": 13.82, "magnetic_order": "antiferromagnetic", "kind_of_order_is_decided_in_this_method": true, "net_moment_μB_per_formula_unit": 0.0, "dimensions_of_bonding": 3, "is_polar": false, "nearest_neighbours_Å": {"V–V": 2.6, "Zn–Zn": 2.6}, "neighbours": {"V": "4 V at 2.60 Å and 8 Zn at 2.75 Å [cuboctahedron]", "Zn": "4 Zn at 2.60 Å and 8 V at 2.75 Å [cuboctahedron]"}, "lowest_mixture_of_other_formulas": [{"formula": "V2Zn3", "space_group": "I4/mmm", "share_of_atoms": 0.833, "formation_energy_eV_per_atom": -0.134, "structure_is_from": "Alexandria"}, {"formula": "V", "share_of_atoms": 0.167}], "energy_above_that_mixture_meV_per_atom": -34}, "structure": {"cell": {"a": 2.596, "c": 4.102}, "sites": [["V", "1a", 0, 0, 0], ["Zn", "1d", 0.5, 0.5, 0.5]], "relaxed_in": "r²SCAN", "before_relaxation": {"source": "a calculated one, made by putting other elements into a structure from the Materials Project or the Crystallography Open Database and relaxing it with the learned potential PET-OMat", "space_group": "P4/mmm", "cell": {"a": 2.568, "c": 4.13}, "sites": [["V", "1a", 0, 0, 0], ["Zn", "1d", 0.5, 0.5, 0.5]]}}, "notes_on_the_results": {"notes": ["The hull is built from a list of measured and predicted phases of these elements, in the same method. Most of those were relaxed by a learned potential and then loosely by DFT, which in a few left the potential's cell as it was. Where a further search of such a phase's structure and magnetic order ended lower and lowers the hull, that result counts.", "Another structure of this formula, one from Alexandria in space group Cmme, lies 75 meV per atom above the crystal."]}, "run_times": {"relaxation_and_ground_state": ["r²SCAN single point, 18 runs: from 3 s (2 atoms, 288 k-points, spin-polarised) to 7 s (4 atoms, 1,152 k-points, spin-polarised, light settings) on 4 vCPUs (AMD EPYC), summing to 97 s.", "r²SCAN relaxation, 6 runs: from 9 s (4 atoms, 800 k-points, spin-polarised, 6 steps) to 17 s (2 atoms, 3,136 k-points, spin-polarised, 6 steps) on 4 vCPUs (AMD EPYC), summing to 88 s.", "r²SCAN relaxation, 2 runs (4 atoms, spin-polarised): 16 s (3,888 k-points, 5 steps) and 30 s (768 k-points, 6 steps) on 16 vCPUs (Intel Xeon).", "r²SCAN single point with band energies (4 atoms, 3,888 k-points, bands at 336 k-points, spin-polarised): 8 s on 16 vCPUs (AMD EPYC).", "Together these used 27 vCPU-minutes."]}}